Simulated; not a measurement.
{"formula": "Sr8CuAu2", "space_group": "C2/m", "property": "Mössbauer parameters", "of": {"nucleus": "197Au"}, "method": {"name": "r²SCAN", "program": "dft", "known_error": "Those of linear gold(I) were 11 to 38% too small, and those of square-planar gold(III) up to 1.9 mm/s off, most of all where the measured one is near zero."}, "notes": ["Spin–orbit coupling is left out, which can move the gradients at and beside Au. In our tests it moved some heavy elements' by next to nothing, and Bi's in Bi₂Se₃ by over half.", "The line was fitted to shifts from −1.47 to +2.45 mm/s, so one outside that range may be further off."], "values": {"sites": {"Au": {"isomer_shift_mm_per_s": null, "quadrupole_splitting_mm_per_s": -1.1, "Vzz_1e21_V_per_m2": -10.3, "asymmetry": 0.25, "Vzz_axis": "at 81° to its shortest bond (to Sr)"}}}, "structure": {"cell": {"a": 13.49, "b": 9.695, "c": 7.524, "beta": 107.7}, "sites": [["Sr", "4i", 0.1351, 0, 0.7462], ["Sr", "4i", 0.4227, 0, 0.2334], ["Sr", "8j", 0.1472, 0.2075, 0.2542], ["Cu", "2a", 0, 0, 0], ["Au", "4i", 0.3125, 0, 0.5486]], "relaxed_in": "r²SCAN", "starting_structure": "a calculated one from the Alexandria database"}, "ground_state": {"method": "r²SCAN", "program": "dft", "energy_above_hull_meV_per_atom": null, "magnetic_order": "none", "kind_of_order_is_decided_in_this_method": false}, "notes_on_the_results": {"notes": ["The parameters are for atoms at rest. Velocities are for the γ ray of 77.3 keV. The splitting has the sign of eQVzz, for the ground level's tabulated quadrupole moment Q of +547 mb (Stone, IAEA, INDC(NDS)-0833, 2021).", "At Au the isomer shift comes out as +7.51 mm/s.", "By Löwdin's projections in the DFT code, Au's d orbitals hold 9.68 electrons, and dxy + dx²−y² − (dxz + dyz)/2 − dz² is −0.01, with z along the axis of Vzz. These counts move charge from anions to cations, so they compare only between sites with like neighbours, and to about 0.03 electron. A positive imbalance makes Vzz more positive, but uneven p orbitals, which aren't counted, often outweigh it.", "The isomer shift is against a source in Pt, from the density at the nucleus by a straight line that is fitted to the measured shifts of 12 sites. It misses those by nearly a fifth of their range, so the shift isn't given as a value.", "The remaining notes are on the crystal's structure and ground state.", "We don't give the energy above the hull, which is in doubt."]}, "run_times": {"this_property": ["r²SCAN single point with electric field gradients (11 atoms, 441 k-points): 2.5 min on 4 vCPUs (Intel Xeon).", "r²SCAN single point with electric field gradients on a coarser k-mesh as a check (11 atoms, 196 k-points): 2.1 min on 4 vCPUs (Intel Xeon).", "r²SCAN single point (11 atoms, 196 k-points): 22 s on 16 vCPUs (AMD EPYC).", "Together these used 24 vCPU-minutes."]}}